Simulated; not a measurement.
{"title": "The residual resistivity of Al2Ti (space group Cmmm) with vacancies on sites of Al, 6.2 for each 100 of all its sites, which is 9% of its Al sites", "composition, at.%": {"Ti": 35.6, "Al": 64.4}, "the perfect crystal": "Al2Ti (space group Cmmm), Cmmm (65)", "series": ["The residual resistivity of Al2Ti (space group Cmmm) with vacancies on sites of Al", "The residual resistivity of Al2Ti (space group Cmmm) with defects, about 6 for each 100 of all the crystal's sites", "The residual resistivity of aluminides with vacancies on sites of Al, about 6 for each 100 of all the crystal's sites"], "method": "The Kubo–Greenwood formula, summed by our own script on the levels and velocities of plane-wave PAW DFT in VASP 6.6.1, in r²SCAN, PBEsol and LDA, all on structures that PBEsol relaxed at 400 eV on 2×2×2 k-points. Each method has one self-consistent run on each cell, on 8 other inequivalent k-points, at 400 eV, with a Gaussian smearing of 0.1 eV and the PBE PAW datasets Al and Ti_pv. The runs have no spin, and no moments were tried. A periodic cell conducts perfectly by itself, so each one's conductivity, as a mean over directions, was summed with an added scattering rate η of 0.1 to 0.5 eV (a Lorentzian's half width), and fitted to 1/(ρ + aη) + cη. The result is the cells' mean ρ, and the extrapolation is our own. The atoms are at rest, so it leaves out phonons, as well as grain boundaries, surfaces, spin–orbit coupling and localisation beyond the cell.", "structures found by": "Three supercells of different shapes each had 64 Ti and 128 Al sites. In each, 12 random Al atoms were taken out. Each cell was shaken and relaxed on the learned potential PET-MAD, and PBEsol then relaxed its atoms and its cell. The disorder is frozen in, and wasn't annealed. We didn't calculate whether the crystal would hold so much, or would hold it in this form, so a real film may instead have other defects, clusters or a second phase.", "our tests": "We compared about 680 of our results with about 3 defects for each 100 sites, in PBEsol, with the dilute limit by another method and program, which they needn't match exactly. In hosts with ample carriers, about 530 defects with no spin gave a median of 0.99 times that limit, with four fifths between 0.78 and 1.22 times, and all between 0.3 and 2.5. Another 70 weak scatterers, whose limit is under 5 µΩ·cm, gave 0.8 to 2.3 times, and 34 that were run with spin 0.2 to 1.9. In semimetals and other hosts with few carriers, 46 gave 0.1 to 3.3 times. That leaves out the cases that we call unresolved and ten whose guests lay in another place, and no larger amount was compared. The functionals share these errors, so their spread is no bound on them.", "lab check": "This method narrowly passed its lab check on crystals. r²SCAN (or PBEsol, for three with moments) was off by a factor of 1.32 on average, where our limit for passing is 1.35, against the measured residual resistivities of 21 crystals with 2 to 26% of vacancies or solutes. It gave 0.6 to 1.3 times the measured value, but 3.5 times for one nitride whose perfect crystal is unstable. It put in the right order all ten pairs that differ only in amount, and whose measured values differ by over 20%. None had interstitials or exchanged atoms, and none was of NiAl, TiN, Ru, Mo, Rh or Ir.", "doubts": ["The perfect crystal should give zero, but gives 11 µΩ·cm in r²SCAN, 14 µΩ·cm in PBEsol and 14 µΩ·cm in LDA, as the fit can take low transitions between a crystal's own bands for scattering. This value may be too high by about as much."], "results": {"r²SCAN": {"the residual resistivity, in µΩ·cm": 94.1, "the same from each cell alone, µΩ·cm": [84.2, 95.9, 102], "the same from η of 0.2 to 0.6 eV, µΩ·cm": 101, "the same for the perfect crystal, which should give zero, µΩ·cm": 11.3, "states at the Fermi level, per eV and atom": 0.59, "the perfect crystal's states there": 0.37}, "PBEsol": {"the residual resistivity, in µΩ·cm": 96.6, "the same from each cell alone, µΩ·cm": [88.3, 99.1, 102], "the same from η of 0.2 to 0.6 eV, µΩ·cm": 104, "the same for the perfect crystal, which should give zero, µΩ·cm": 13.6, "states at the Fermi level, per eV and atom": 0.65, "the perfect crystal's states there": 0.42}, "LDA": {"the residual resistivity, in µΩ·cm": 96.4, "the same from each cell alone, µΩ·cm": [88.0, 99.3, 102], "the same from η of 0.2 to 0.6 eV, µΩ·cm": 104, "the same for the perfect crystal, which should give zero, µΩ·cm": 13.7, "states at the Fermi level, per eV and atom": 0.66, "the perfect crystal's states there": 0.42}}, "the methods' range, as % of their mean": 3, "the resistivity over the number of defects for each 100 of all the sites, µΩ·cm": {"r²SCAN": 15, "PBEsol": 15, "LDA": 15}, "each element's rough share of the states at the Fermi level within the atoms' spheres, in r²SCAN, %": {"Ti": 92, "Al": 8}, "the relaxed cells, in PBEsol": {"density, g/cm³": 3.5, "the perfect crystal's density, g/cm³": 3.62, "swelling over the perfect crystal with as many sites, % by volume (unsure by 0.5 points or more)": -1.5, "the largest principal strain of any cell against the perfect crystal, at equal volumes, % (unsure by up to 2 points)": 0.7, "rms move of the atoms from their sites, Å": 0.06, "shortest and typical distance from an atom of the first element to the nearest of the second, Å": {"Ti–Ti": [2.8, 2.92], "Ti–Al": [2.66, 2.71], "Al–Al": [2.67, 2.72]}}, "the first cell": {"vectors, Å": [[-1.928, -6.008, 11.881], [-13.523, 6.012, -0.003], [-3.861, -12.013, -7.92]], "atoms, Å": [["Al", -13.52, -12.07, 3.92], ["Al", -13.51, -6.0, -5.95], ["Al", -11.59, -8.08, -5.97], ["Al", -13.52, -9.94, 5.94], ["Al", -11.58, -6.01, -3.95], ["Al", -13.49, -6.0, -1.95], ["Al", -11.58, -8.08, -1.97], ["Al", -11.58, -3.92, -1.97], ["Al", -11.52, -6.0, 0.09], ["Al", -13.55, -6.02, 1.98], ["Al", -11.56, -8.05, 1.98], ["Al", -11.59, -3.92, 1.98], ["Al", -11.52, -5.98, 3.88], ["Al", -13.49, -5.98, 5.92], ["Al", -11.59, -8.07, 5.94], ["Al", -11.54, -3.88, 5.92], ["Al", -11.57, -5.97, 7.91], ["Al", -11.6, 0.06, -1.98], ["Al", -9.64, -2.02, -2.0], ["Al", -11.54, -3.9, 9.9], ["Al", -9.64, 0.02, 0.0], ["Al", -11.61, -0.02, 1.98], ["Al", -9.66, -2.06, 1.99], ["Al", -9.66, 2.04, 1.99], ["Al", -9.63, -0.05, 3.98], ["Al", -11.56, -0.03, 5.94], ["Al", -13.51, -9.96, -1.98], ["Al", -13.51, -12.15, -0.01], ["Al", -15.43, -12.05, 1.97], ["Al", -13.55, -9.91, 1.97], ["Al", -9.66, -12.02, 0.01], ["Al", -11.61, -12.06, 1.98], ["Al", -9.6, -14.13, 1.99], ["Al", -9.67, -9.95, 1.99], ["Al", -9.65, -12.02, 3.95], ["Al", -9.66, -6.01, -5.94], ["Al", -7.73, -8.08, -5.93], ["Al", -9.65, -9.94, 5.95], ["Al", -7.72, -6.01, -3.93], ["Al", -9.63, -6.01, -1.94], ["Al", -7.67, -8.13, -1.96], ["Al", -7.68, -3.88, -1.98], ["Al", -7.78, -6.01, 0.07], ["Al", -7.77, -8.03, 1.99], ["Al", -7.76, -3.97, 1.98], ["Al", -7.72, -5.99, 3.98], ["Al", -9.66, -5.98, 5.91], ["Al", -7.68, -8.04, 5.95], ["Al", -7.71, -3.94, 5.93], ["Al", -7.68, -6.01, 7.87], ["Al", -9.59, -6.02, 9.87], ["Al", -7.75, -3.9, 9.9], ["Al", -5.79, -0.05, -0.05], ["Al", -7.64, 0.0, 2.01], ["Al", -5.75, -2.12, 1.94], ["Al", -9.66, -9.97, -5.92], ["Al", -7.68, -0.03, 5.9], ["Al", -5.79, -2.07, 5.9], ["Al", -9.65, -9.98, -2.01], ["Al", -5.82, -11.97, -3.95], ["Al", -7.78, -12.0, -2.03], ["Al", -5.81, -14.09, -1.99], ["Al", -5.81, -11.97, -0.04], ["Al", -7.72, -12.03, 1.97], ["Al", -5.83, -14.12, 1.97], ["Al", -5.8, -9.96, 1.95], ["Al", -5.79, -12.02, 3.95], ["Al", -7.72, -12.02, 5.95], ["Al", -5.78, -14.09, 5.96], ["Al", -5.79, -9.92, 5.94], ["Al", -3.87, -6.01, -3.93], ["Al", -5.82, -6.01, -1.95], ["Al", -3.91, -8.1, -1.96], ["Al", -3.91, -3.91, -1.94], ["Al", -3.88, -5.96, 0.03], ["Al", -5.77, -5.96, 2.02], ["Al", -3.85, -8.07, 1.99], ["Al", -3.92, -5.96, 4.01], ["Al", -3.92, -8.01, 5.94], ["Al", -3.91, -3.96, 5.94], ["Al", -3.91, -5.97, 7.88], ["Al", -5.79, -6.0, 9.86], ["Al", -3.82, -8.11, 9.9], ["Al", -1.94, 0.05, -0.02], ["Al", -3.93, -0.01, 2.01], ["Al", -1.97, -2.08, 1.99], ["Al", -5.8, -9.96, -5.94], ["Al", -15.45, -6.0, -3.95], ["Al", -3.89, -11.98, -1.97], ["Al", -15.45, -8.07, -1.95], ["Al", -15.46, -3.94, -1.97], ["Al", -15.45, -6.05, 0.03], ["Al", -17.37, -6.04, 1.97], ["Al", -15.4, -3.88, 1.98], ["Al", -15.45, -6.05, 3.93], ["Al", -3.86, -12.01, 5.94], ["Al", -15.44, -8.05, 5.92], ["Al", -15.47, -3.93, 5.95], ["Al", -15.45, -5.94, 7.95], ["Al", -1.94, -5.98, -1.96], ["Al", -13.52, -2.05, -1.95], ["Al", -13.53, 0.01, 0.0], ["Al", -1.96, -6.01, 1.99], ["Al", -13.54, 2.07, 1.97], ["Al", -13.53, -0.04, 3.92], ["Al", -15.45, 0.01, 5.93], ["Al", -13.52, -2.06, 5.91], ["Al", -13.5, 2.04, 5.93], ["Al", -13.52, 0.0, 7.93], ["Al", -1.97, -5.97, 9.89], ["Al", -13.58, -2.1, 9.9], ["Al", -17.34, -9.92, 1.97], ["Al", -17.39, -12.01, 3.94], ["Al", -3.88, -12.03, -5.94], ["Al", -11.6, 3.94, 1.99], ["Al", -15.44, -3.93, -5.94], ["Ti", -7.7, 1.9, 0.0], ["Ti", -13.48, -7.91, 3.96], ["Ti", -11.6, -10.1, -3.96], ["Ti", -11.6, -1.86, -3.96], ["Ti", -11.59, -10.15, -0.01], ["Ti", -11.56, -1.88, -0.02], ["Ti", -11.6, -10.13, 3.96], ["Ti", -11.58, -1.91, 3.96], ["Ti", -9.65, -4.11, -3.93], ["Ti", -11.63, -1.92, 7.91], ["Ti", -9.65, -4.04, -0.02], ["Ti", -9.7, 4.1, 0.0], ["Ti", -9.63, -4.03, 3.98], ["Ti", -13.51, -7.89, -3.95], ["Ti", -9.63, -4.06, 7.89], ["Ti", -13.48, -7.91, 0.01], ["Ti", -5.82, -4.04, 7.91], ["Ti", -9.65, -7.97, -0.01], ["Ti", -9.69, -16.13, 3.97], ["Ti", -9.65, -7.94, 3.98], ["Ti", -7.74, -10.09, -3.98], ["Ti", -9.66, -7.89, 7.88], ["Ti", -7.76, -10.11, -0.01], ["Ti", -7.75, -1.9, 0.01], ["Ti", -7.72, -10.12, 3.96], ["Ti", -7.69, -1.93, 3.92], ["Ti", -7.71, -10.12, 7.93], ["Ti", -7.67, -1.93, 7.91], ["Ti", -5.84, -4.11, 0.01], ["Ti", -11.55, -13.93, 3.97], ["Ti", -5.83, -4.03, 3.94], ["Ti", -9.65, -7.92, -3.94], ["Ti", -1.92, -4.12, 3.96], ["Ti", -5.8, -7.91, -3.96], ["Ti", -1.92, -4.1, 7.89], ["Ti", -5.8, -7.89, 0.06], ["Ti", -5.76, -16.11, 3.98], ["Ti", -5.8, -7.94, 3.93], ["Ti", -3.85, -10.11, -3.97], ["Ti", -5.77, -7.97, 7.95], ["Ti", -3.83, -10.11, 0.02], ["Ti", -3.82, -1.9, -0.02], ["Ti", -3.86, -10.13, 3.94], ["Ti", -3.85, -1.92, 3.96], ["Ti", -3.9, -10.1, 7.93], ["Ti", -7.73, -13.9, -0.03], ["Ti", -1.93, -4.08, 0.03], ["Ti", -7.72, -13.92, 3.98], ["Ti", -11.58, 1.88, 3.96], ["Ti", -15.45, -1.88, -3.95], ["Ti", -15.43, -10.13, -0.01], ["Ti", -15.48, -1.89, 0.0], ["Ti", -15.44, -10.12, 3.95], ["Ti", -15.5, -1.89, 3.98], ["Ti", -13.52, -4.11, -3.95], ["Ti", -15.47, -1.88, 7.89], ["Ti", -13.51, -4.1, 0.0], ["Ti", -13.54, 4.12, 0.01], ["Ti", -13.51, -4.1, 3.95], ["Ti", -17.4, -7.89, -3.95], ["Ti", -13.49, -4.08, 7.89], ["Ti", -17.43, -7.91, -0.02], ["Ti", -11.58, 1.91, 0.02], ["Ti", -17.41, -7.92, 3.95]]}, "run_times": ["relaxations with the learned potential PET-MAD, and not DFT, 4 runs (180 to 192 atoms): 18 to 31 s each on 4 vCPUs (AMD EPYC, Intel Xeon).", "PBEsol relaxation, in VASP, 4 runs (180 to 192 atoms): 747 to 2,084 s each on 32 vCPUs (AMD EPYC).", "r²SCAN single point with optical matrix elements, in VASP, 6 runs (180 to 192 atoms): 1,528 to 2,897 s each on 32 vCPUs (AMD EPYC, Intel Xeon).", "PBEsol single point with optical matrix elements, in VASP, 6 runs (180 to 192 atoms): 1,443 to 2,011 s each on 32 vCPUs (AMD EPYC).", "LDA single point with optical matrix elements, in VASP, 6 runs (180 to 192 atoms): 918 to 2,123 s each on 32 vCPUs (AMD EPYC, Intel Xeon)."]}